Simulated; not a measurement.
{"formula": "ZnF2", "space_group": "P4_2/mnm", "property": "point defect", "of": {"defect": "S on F's site"}, "method": {"name": "HSE06 supercell at one k-point, with the atoms held where r²SCAN left them after a search in PBEsol, and corrected for its size", "program": "VASP 6.6.1, with our DFT code for the band gap and the permittivities, and pydefect 0.10.1 for the correction", "known_error": "Only two deep acceptors' levels were checked, which were 0.06 and 0.13 eV deeper than measured."}, "notes": ["Charges from +3 to −1 were calculated, in a supercell of 78 atoms whose images lie 9.9 Å apart. There, at one mean-value k-point, away from Γ, VASP relaxed 23 defect structures with PBEsol, and then, with r²SCAN, the best at each charge that the defect held. A relaxation stops, often at its first step in the second functional, once it is predicted to gain under 4 meV more in the first or 8 meV in the second, and that gain is counted. One that runs out of steps may have up to 50 meV left. The size correction (after Kumagai and Oba) uses a static permittivity of 6.4 to 8.1 by axis.", "The remaining notes are on the crystal's structure and ground state.", "The gap of a halide in r²SCAN is typically 25 to 35% too narrow, by our tests."], "caution": "Some of these results are doubtful; see the notes after them.", "values": {"host_band_gap_eV": 6.15, "stable_charges": [3, 0, -1], "further_charges_may_be_stable": true, "transition_levels": [{"charges": "+3/0", "above_valence_band_eV": 1.86, "below_conduction_band_eV": 4.3}, {"charges": "0/-1", "above_valence_band_eV": 3.58, "below_conduction_band_eV": 2.57}]}, "structure": {"cell": {"a": 4.703, "c": 3.127}, "sites": [["Zn", "2a", 0, 0, 0], ["F", "4f", 0.3032, 0.3032, 0]], "relaxed_in": "r²SCAN", "starting_structure": "a measured one from the Crystallography Open Database"}, "ground_state": {"method": "r²SCAN", "program": "our DFT code", "energy_above_hull_meV_per_atom": 0, "magnetic_order": "none"}, "notes_on_the_results": {"notes": ["VASP then ran HSE06 on five of the defect's structures and on the perfect cell, with the atoms held. Those are the states that were stable in r²SCAN or might become so, and the hybrid hasn't tested any other charge. The valence-band top is the perfect cell's highest level, moved by r²SCAN's step from its k-point to the true top, and the gap of 6.2 eV is HSE06's by our DFT code.", "As the Fermi level rises through the gap, the defect's charge goes from +3 to 0, then −1. (+3/0) lies 1.86 eV above the valence-band top and 4.30 eV below the conduction-band bottom. It takes more than one electron at once (negative U), and there the charge +2 lies 1.58 eV higher and +1 lies 0.29 eV higher. (0/−1) lies 3.58 eV above the valence-band top and 2.57 eV below the conduction-band bottom.", "Counting from the valence-band top, the study from r²SCAN's energies, in the same gap, has (+3/+1) at 1.68 eV; (+1/0) at 1.88 eV; (0/−1) at 3.66 eV.", "At a charge of −1, it has 4 Zn at 2.21 to 2.64 Å, where F had 3 Zn at 2.03 Å, and lies 0.7 Å off the site. At a charge of 0, with one unpaired electron and 88% of the atoms' spin on one S, it has 3 Zn at 2.22 to 2.28 Å, where F had 3 Zn at 2.03 Å. At a charge of +3, it has 2 F at 1.59 to 1.68 Å, where F had 3 Zn at 2.03 Å (of which 3 Zn are now 2.44 to 3.04 Å away), and lies 1.1 Å off the site, and one Zn atom has moved 1.5 Å away from the defect's site.", "No charge more positive than +3 was calculated, though it may reach one, so a level may be missing. Only the nearest neighbours are listed, so longer bonds may be left out.", "HSE06 often makes so wide a gap too narrow, by a few tenths of an eV or, in the widest, by over 2 eV, so levels may lie further from one edge or both than is given, and one just inside the true gap may be missed."]}, "run_times": {"this_property": ["Our DFT code, r²SCAN single point (6 atoms, 128 k-points): 5 s on 4 vCPUs (AMD EPYC).", "Our DFT code, HSE06 single point with band energies (6 atoms, 64 k-points, bands at 2 k-points): 11 s on 16 vCPUs (AMD EPYC).", "Our DFT code, r²SCAN single point with band energies (6 atoms, 250 k-points, bands at 4 k-points): 6 s on 4 vCPUs (AMD EPYC).", "Our DFT code, r²SCAN DFPT Γ-point phonons, permittivity and Born charges with their ground state (6 atoms, 128 k-points, further k-points of its own for the field's response): 23 s on 4 vCPUs (AMD EPYC).", "pydefect, finite-size charge corrections, 28 runs: 2 to 4 s each on 4 vCPUs (AMD EPYC), summing to 70 s.", "Its runs, timed or not, include those on the perfect crystal, and the semilocal search for the defect's structures."]}}